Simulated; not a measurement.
{"formula": "CsVO(SO4)2", "space_group": "P2_1/c", "property": "relaxed structure and formation energy", "method": {"name": "r²SCAN", "program": "dft", "known_error": "On oxides and halides in our tests, it missed measured formation enthalpies by 0.07 eV per atom and volumes by 1% on average. Its competing phases and elements may have used any of our builds. Put on one zero, their energies agreed within 0.13 meV per atom in nine of ten, but about one magnetic run in fifty ended in another state."}, "notes": ["A learned potential took the relaxation's first steps, and DFT finished it. No distortion of lower symmetry was looked for, except any that an order of spins or orbitals brings, so the crystal may be unstable against one.", "The hull is built from a list of measured and predicted phases of these elements, in the same method. Most of those were relaxed by a learned potential and then loosely by DFT, which in a few left the potential's cell as it was.", "In our tests the cohesive energies of 22 transition metals missed by 0.4 eV per atom on average, and a compound carries its elements' errors in proportion.", "A label such as S1 counts that element's sites, in the structure's order.", "The formation energy is relative to bcc Cs, bcc V, orthorhombic S₈ and O₂ molecules.", "In our tests on thirteen oxides of pentavalent V, the gap in r²SCAN was from 13% narrower than the measured one to 30% wider, and more often wider."], "structure": {"cell": {"a": 9.919, "b": 8.922, "c": 10.234, "beta": 115.14}, "sites": [["Cs", "4e", 0.0364, 0.1809, 0.1909], ["V", "4e", 0.491, 0.1576, 0.7903], ["S", "4e", 0.2568, 0.5949, 0.1049], ["S", "4e", 0.3169, 0.1219, 0.0223], ["O", "4e", 0.1578, 0.0978, 0.9517], ["O", "4e", 0.1636, 0.6937, 0.1423], ["O", "4e", 0.1844, 0.5184, 0.9688], ["O", "4e", 0.3271, 0.0185, 0.727], ["O", "4e", 0.3521, 0.1933, 0.1675], ["O", "4e", 0.3754, 0.2132, 0.9406], ["O", "4e", 0.3889, 0.6821, 0.1029], ["O", "4e", 0.3948, 0.5278, 0.5524], ["O", "4e", 0.437, 0.6139, 0.8122]], "relaxed_in": "r²SCAN", "before_relaxation": {"source": "a calculated one from the Materials Cloud three-dimensional crystals database, as copied in the data set Massive Atomic Diversity", "space_group": "P2_1/c", "cell": {"a": 9.901, "b": 8.992, "c": 10.218, "beta": 115.55}, "sites": [["Cs", "4e", 0.0383, 0.1783, 0.1949], ["V", "4e", 0.488, 0.1561, 0.7876], ["S", "4e", 0.2551, 0.5993, 0.1024], ["S", "4e", 0.3153, 0.1204, 0.0212], ["O", "4e", 0.1549, 0.0924, 0.9494], ["O", "4e", 0.1627, 0.6966, 0.1432], ["O", "4e", 0.1806, 0.5295, 0.9612], ["O", "4e", 0.3229, 0.0195, 0.7209], ["O", "4e", 0.3485, 0.195, 0.1657], ["O", "4e", 0.3723, 0.2112, 0.9371], ["O", "4e", 0.3909, 0.6853, 0.1054], ["O", "4e", 0.3981, 0.5268, 0.5554], ["O", "4e", 0.4396, 0.6134, 0.8155]]}}, "values": {"formation_energy_eV_per_atom": -1.862, "energy_above_hull_meV_per_atom": 0, "cohesive_energy_eV_per_atom": 4.7, "band_gap_eV": 2.08, "gap_is_direct": true, "least_direct_gap_eV": 2.08, "density_g_per_cm3": 3.18, "volume_Å3_per_atom": 15.77, "magnetic_order": "none", "dimensions_of_bonding": 3, "is_polar": false, "nearest_neighbours_Å": {"S–O": 1.44, "V–O": 1.55, "Cs–O": 3.1}, "neighbours": {"Cs": "9 O at 3.10 to 3.41 Å [1 more O at 3.84 Å]", "V": "6 O (1 at 1.55, 4 at 1.89 to 1.94 and 1 at 2.33 Å) [VO₆ octahedron, uneven bonds, angles 77 to 103°]", "S1 and S2": "4 O at 1.44 to 1.53 Å", "O1": "1 S at 1.45 Å and 3 Cs (1 at 3.10, 1 at 3.12 and 1 at 3.24 Å)", "O2 and O3": "1 S at 1.44 Å and 2 Cs at 3.12 to 3.41 Å", "O4, O7 and O8": "1 S at 1.51 to 1.53 Å and 1 V at 1.89 to 1.93 Å (S–O–V 135 to 141°)", "O5": "1 S at 1.51 Å, 1 V at 1.94 Å (S–O–V 137°) and 1 Cs at 3.24 Å", "O6": "1 S at 1.45 Å, 1 V at 2.33 Å (S–O–V 134°) and 1 Cs at 3.38 Å", "O9": "1 V at 1.55 Å"}, "shortest_distances_of_other_pairs_Å": {"Cs–S": 3.76}, "lowest_mixture_of_other_formulas": [{"formula": "V2O3(SO4)2", "space_group": "P2_1/c", "share_of_atoms": 0.577, "formation_energy_eV_per_atom": -1.859, "structure_is_from": "the Materials Project"}, {"formula": "Cs2S2O7", "space_group": "P-1", "share_of_atoms": 0.423, "formation_energy_eV_per_atom": -1.809, "structure_is_by_analogy": true}], "energy_above_that_mixture_meV_per_atom": -25}, "notes_on_the_results": {"notes": ["Through its 6 O, V shares corners with 5 S. Through its 4 O, S1 shares corners with 2 V. Through its 4 O, S2 shares corners with 3 V. That count leaves out Cs.", "Another structure of this formula, one built by analogy with a form of KVS₂O₉, in space group P2_12_12_1, lies 2 meV per atom below the crystal, which counts as a tie, and its volume is about 3% smaller.", "No moments survive from a start with parallel spins.", "The band gap is direct, at Γ. The valence bands are as high at the zone-boundary point k = (0.5, 0, 0), to within 0.01 eV. Here k is in the reciprocal axes of the conventional cell."]}, "run_times": {"relaxation_and_ground_state": ["The learned potential PET-OMat, first guess at the structure, which DFT may not use (52 atoms): 17 s on 4 vCPUs (AMD EPYC).", "r²SCAN single point, 2 runs (52 atoms): 21 s (16 k-points, spin-polarised) and 21 s (60 k-points) on 16 vCPUs (AMD EPYC).", "r²SCAN relaxation (52 atoms, 16 k-points, 8 steps): 26 s on 16 vCPUs (AMD EPYC).", "r²SCAN single point with band energies, 2 runs (52 atoms, 16 k-points): 26 s (bands at 30 k-points) and 30 s (bands at 60 k-points) on 16 vCPUs (AMD EPYC).", "Together these used 34 vCPU-minutes."]}}